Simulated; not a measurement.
{"material": "amorphous SiO₂/largely crystalline HfO₂ with an oxide layer of Be", "family": "dipole layers between amorphous silica and largely crystalline hafnia", "design": {"dopant": "Be", "codopant": null, "share": 50}, "added_cations_1e14_per_cm2": {"Be": 7.26}, "method": "Learned potentials made this structure. NEP89 quenched the two films, and PET-MAD relaxed them, and then, with every mass set to 25 u, melted the middle of the stack at 5000 K, held it at 3200 K for 4.5 ps, cooled it to 1400 K in 9 ps and then to 100 K, and relaxed it. r²SCAN at 500 eV (PAW, Γ point, dipole correction) then relaxed it for up to 12 steps, towards 0.12 eV/Å. Atoms tagged 0 stayed where the potentials put them, and those tagged 2 moved as one body. The undoped stacks' and crystalline oxides' values were calculated beforehand in the DFT code, with the same PAW files. A threshold shift is the vacuum step of a blank, which is the same stack with a layer of HfO₂, less this stack's.", "check_against_measurements": "This method missed its check: for six elements, differences between mean shifts were 0.32 V off, where 0.25 was allowed and predicting no change gives 0.44. That supports a large change's direction, and not its size. The other quantities are unchecked. No measured shift was compared for Be.", "limits": "There is no silicon channel, gate metal or fixed charge, and the layer was put at the interface by hand. The potentials have no explicit long-range electrostatics. PET-MAD's energies favour large dipoles more than r²SCAN's do, so it probably exaggerates differences between layers. The slab's free faces can set its gap. The melt's height is fixed by an assumed volume for each oxide, which the added thickness mostly repeats.", "note": "This is one small glass. Its step scatters from glass to glass by 0.6 to 1.2 V, depending on the layer, so only the mean of many is a prediction. A state's shares are as the DFT code divides it among the atoms, and another division would give other shares.", "zero_of_the_shifts": "The blank only adds HfO₂ to HfO₂, which should shift nothing, yet its vacuum step lies 0.26 ± 0.05 V from that of the stack with no layer, for an unknown cause. So the zero of these shifts is unsure by about that much, and those from the blank were mostly more negative than the measured ones.", "threshold_shift_of_all_cells_V": {"mean": 0.151, "standard_error": 0.078, "cells": 127, "mean_from_the_stack_with_no_layer": 0.411}, "r2SCAN": {"vacuum_step_hafnia_less_silica_eV": -1.558, "slab_gap_eV": 4.175, "highest_filled_state_shares": {"O": 0.94, "Si": 0.04, "Hf": 0.0, "Be": 0.03}, "lowest_empty_state_shares": {"O": 0.43, "Si": 0.0, "Hf": 0.55, "Be": 0.01}, "threshold_shift_V": -0.264, "largest_force_left_eV_per_angstrom": 0.099, "dopants": {"Be": {"effective_coordination_number": 3.26, "oxygen_bond_angstrom": 1.578, "share_of_its_oxygens_on_Si": 0.5, "share_of_its_oxygens_on_Hf": 0.59}}, "Si_O_Si_bridges": 41, "oxygens_on_one_Si": 13, "O_O_bonds": 0}, "structure_from_the_learned_potentials": {"cell_angstrom": [10.5, 10.5, 28.0], "elements": "O O Si O O O O O O Si Si Si Si O O Si O Si O O O Si Si O O Si O O Si O O O O Si O Si Si O O Si O O O O O O O O Si O O O Si O O O O Si Si Si Si O Si Si O O O O O Si O O Hf O O Hf O Hf Hf O O O Hf Hf O O Hf O Hf O Hf O O O Hf O Hf O O O O O Hf O O O O O O O O O O O O O O O O Hf O O Hf Hf O O O Hf O O Hf Hf O O O Hf O O Hf Hf O Hf Hf Hf O O O Be Be O Be O Be Be O Be O O Be Be", "tags": "1100100101001000111011101110101010011110011010010110010101100001001110102121212121212111222222121111122122221112111121111112112222112222122121221111111111111111", "positions_angstrom": [[9.64, 2.04, 10.209], [4.455, 8.733, 10.083], [0.344, 5.976, 6.413], [9.718, 9.804, 5.601], [3.871, 5.054, 10.212], [4.152, 6.838, 8.099], [7.251, 0.693, 5.485], [8.799, 4.214, 11.083], [0.529, 8.757, 7.72], [7.087, 0.272, 11.478], [0.458, 9.596, 9.092], [3.5, 6.407, 6.672], [7.76, 5.944, 13.634], [6.832, 5.11, 6.963], [0.654, 3.058, 8.144], [5.507, 4.121, 6.831], [7.072, 10.375, 9.937], [9.805, 9.616, 11.777], [7.832, 5.775, 9.294], [6.113, 8.684, 8.105], [1.716, 2.343, 10.466], [4.876, 3.869, 9.914], [7.537, 5.134, 10.763], [4.323, 5.068, 6.216], [2.402, 6.81, 11.56], [1.792, 8.223, 11.463], [7.593, 4.4, 14.142], [5.189, 3.599, 8.339], [0.536, 2.083, 9.429], [5.562, 2.706, 5.959], [9.154, 6.63, 13.978], [8.28, 10.356, 7.689], [0.022, 0.377, 12.401], [6.818, 10.139, 8.372], [4.544, 0.043, 5.569], [2.936, 2.486, 11.489], [3.689, 4.34, 13.708], [5.565, 10.412, 11.955], [0.322, 8.356, 12.258], [5.759, 1.071, 6.122], [3.595, 9.379, 7.72], [5.333, 7.858, 12.407], [0.84, 0.332, 16.655], [9.48, 6.137, 7.342], [2.802, 3.773, 12.435], [8.721, 3.647, 7.693], [3.735, 7.748, 5.71], [1.647, 8.976, 10.041], [0.486, 8.895, 6.086], [8.191, 9.76, 12.353], [9.696, 9.454, 10.16], [1.92, 6.02, 6.89], [4.563, 8.34, 8.524], [4.068, 10.231, 14.505], [1.916, 9.595, 5.641], [6.284, 4.143, 10.658], [0.292, 7.362, 5.516], [4.729, 9.03, 11.63], [2.907, 10.468, 13.44], [8.717, 0.44, 6.217], [3.476, 9.358, 6.091], [0.119, 4.393, 5.934], [10.071, 3.192, 6.928], [8.999, 2.705, 11.542], [9.642, 1.796, 6.216], [0.574, 0.648, 8.716], [3.061, 9.278, 12.21], [2.849, 1.302, 12.615], [4.297, 2.478, 10.616], [8.234, 5.179, 7.83], [7.448, 6.133, 12.024], [5.866, 0.78, 7.719], [6.616, 5.863, 20.988], [8.233, 3.099, 16.774], [4.867, 6.976, 20.697], [6.565, 3.163, 15.263], [6.614, 4.49, 22.46], [4.906, 9.964, 18.292], [1.368, 3.199, 22.088], [1.075, 7.12, 15.049], [3.118, 4.49, 22.459], [3.087, 5.579, 18.903], [8.367, 8.449, 22.084], [2.738, 8.492, 15.548], [1.369, 9.704, 20.501], [9.882, 8.476, 18.315], [8.527, 4.597, 18.192], [8.354, 0.104, 16.758], [3.116, 5.863, 20.985], [3.116, 9.74, 22.46], [10.117, 0.616, 20.984], [10.117, 4.492, 22.461], [3.117, 2.049, 22.515], [6.617, 7.299, 22.513], [10.421, 6.905, 17.141], [1.368, 4.454, 20.504], [4.841, 4.648, 18.293], [3.027, 0.098, 18.839], [6.674, 1.243, 14.732], [4.769, 0.782, 16.765], [4.119, 7.412, 14.76], [8.365, 4.454, 20.505], [8.367, 3.199, 22.088], [10.243, 5.698, 18.852], [10.117, 2.051, 22.512], [3.116, 7.298, 22.51], [4.867, 1.728, 20.697], [10.117, 7.302, 22.512], [6.501, 6.696, 14.405], [3.227, 3.094, 17.928], [8.634, 6.082, 16.887], [8.365, 9.704, 20.5], [6.395, 9.354, 15.312], [9.962, 0.515, 18.825], [4.182, 8.636, 16.972], [1.663, 8.22, 17.281], [8.366, 6.978, 20.696], [5.052, 5.833, 16.809], [6.723, 5.258, 18.868], [8.063, 10.19, 14.774], [1.137, 5.3, 16.771], [6.634, 0.39, 18.922], [9.715, 1.637, 17.019], [6.616, 0.613, 20.987], [9.816, 1.1, 14.872], [4.378, 5.571, 12.889], [10.116, 9.742, 22.454], [1.368, 8.449, 22.084], [4.866, 9.701, 20.503], [1.368, 1.73, 20.697], [8.134, 9.527, 18.447], [1.159, 9.804, 18.369], [4.868, 4.452, 20.502], [6.618, 2.049, 22.513], [6.617, 9.74, 22.459], [4.867, 8.447, 22.086], [2.638, 4.745, 14.808], [8.366, 1.73, 20.696], [3.116, 0.613, 20.988], [1.609, 4.229, 18.392], [1.366, 6.979, 20.695], [5.744, 7.502, 16.146], [10.116, 5.864, 20.988], [4.868, 3.198, 22.086], [1.668, 9.911, 14.344], [10.38, 3.151, 18.171], [7.637, 1.752, 11.791], [5.062, 6.852, 13.517], [3.507, 5.728, 11.512], [6.55, 8.443, 17.929], [5.386, 0.212, 15.314], [9.771, 9.028, 14.927], [10.21, 1.497, 13.402], [1.624, 5.634, 15.331], [9.872, 2.809, 12.86], [0.317, 10.288, 15.175], [4.81, 3.37, 14.347], [5.572, 3.186, 17.085], [10.237, 7.634, 14.236], [4.352, 2.227, 17.177]]}, "structure_after_r2SCAN": {"cell_angstrom": [10.5, 10.5, 28.0], "elements": "O O Si O O O O O O Si Si Si Si O O Si O Si O O O Si Si O O Si O O Si O O O O Si O Si Si O O Si O O O O O O O O Si O O O Si O O O O Si Si Si Si O Si Si O O O O O Si O O Hf O O Hf O Hf Hf O O O Hf Hf O O Hf O Hf O Hf O O O Hf O Hf O O O O O Hf O O O O O O O O O O O O O O O O Hf O O Hf Hf O O O Hf O O Hf Hf O O O Hf O O Hf Hf O Hf Hf Hf O O O Be Be O Be O Be Be O Be O O Be Be", "tags": "1100100101001000111011101110101010011110011010010110010101100001001110102121212121212111222222121111122122221112111121111112112222112222122121221111111111111111", "positions_angstrom": [[9.616, 2.012, 10.192], [4.437, 8.698, 10.084], [0.344, 5.976, 6.413], [9.718, 9.804, 5.601], [3.748, 4.969, 10.162], [4.152, 6.838, 8.099], [7.251, 0.693, 5.485], [8.745, 4.164, 11.06], [0.529, 8.757, 7.72], [7.062, 0.238, 11.474], [0.458, 9.596, 9.092], [3.5, 6.407, 6.672], [7.759, 5.842, 13.61], [6.832, 5.11, 6.963], [0.654, 3.058, 8.144], [5.507, 4.121, 6.831], [7.065, 10.351, 9.936], [9.793, 9.567, 11.741], [7.827, 5.767, 9.291], [6.113, 8.684, 8.105], [1.697, 2.335, 10.453], [4.829, 3.844, 9.9], [7.508, 5.114, 10.746], [4.323, 5.068, 6.216], [2.353, 6.758, 11.519], [1.774, 8.185, 11.439], [7.626, 4.285, 14.07], [5.189, 3.599, 8.339], [0.516, 2.08, 9.423], [5.562, 2.706, 5.959], [9.145, 6.527, 13.984], [8.28, 10.356, 7.689], [0.017, 0.324, 12.355], [6.818, 10.139, 8.372], [4.544, 0.043, 5.569], [2.926, 2.422, 11.463], [3.722, 4.264, 13.638], [5.548, 10.365, 11.95], [0.297, 8.298, 12.229], [5.759, 1.071, 6.122], [3.595, 9.379, 7.72], [5.376, 7.806, 12.38], [0.809, 0.126, 16.605], [9.48, 6.137, 7.342], [2.765, 3.679, 12.44], [8.721, 3.647, 7.693], [3.735, 7.748, 5.71], [1.648, 8.99, 10.048], [0.486, 8.895, 6.086], [8.184, 9.717, 12.328], [9.682, 9.413, 10.129], [1.92, 6.02, 6.89], [4.563, 8.34, 8.524], [4.068, 10.159, 14.455], [1.916, 9.595, 5.641], [6.207, 4.191, 10.665], [0.292, 7.362, 5.516], [4.733, 8.974, 11.627], [2.904, 10.394, 13.407], [8.717, 0.44, 6.217], [3.476, 9.358, 6.091], [0.119, 4.393, 5.934], [10.071, 3.192, 6.928], [8.963, 2.663, 11.525], [9.642, 1.796, 6.216], [0.574, 0.648, 8.716], [3.064, 9.181, 12.206], [2.834, 1.199, 12.543], [4.294, 2.435, 10.6], [8.234, 5.179, 7.83], [7.462, 6.107, 12.012], [5.866, 0.78, 7.719], [6.553, 5.606, 20.92], [8.178, 2.892, 16.714], [4.804, 6.72, 20.629], [6.586, 3.019, 15.151], [6.552, 4.234, 22.392], [4.848, 9.818, 18.212], [1.306, 2.943, 22.02], [1.084, 6.961, 14.946], [3.055, 4.234, 22.391], [3.004, 5.363, 18.841], [8.305, 8.193, 22.016], [2.69, 8.35, 15.469], [1.307, 9.448, 20.433], [9.817, 8.26, 18.197], [8.475, 4.381, 18.123], [8.316, -0.074, 16.692], [3.053, 5.606, 20.917], [3.054, 9.484, 22.392], [10.054, 0.36, 20.916], [10.054, 4.236, 22.393], [3.054, 1.793, 22.446], [6.554, 7.043, 22.445], [10.352, 6.686, 17.031], [1.306, 4.198, 20.436], [4.778, 4.483, 18.207], [2.963, -0.116, 18.773], [6.685, 1.098, 14.645], [4.778, 0.657, 16.712], [4.089, 7.321, 14.664], [8.302, 4.198, 20.437], [8.305, 2.942, 22.019], [10.201, 5.486, 18.763], [10.054, 1.795, 22.444], [3.053, 7.042, 22.442], [4.804, 1.471, 20.629], [10.054, 7.046, 22.444], [6.466, 6.536, 14.373], [3.174, 2.908, 17.81], [8.561, 5.864, 16.821], [8.303, 9.448, 20.432], [6.372, 9.215, 15.24], [9.904, 0.286, 18.764], [4.124, 8.529, 16.884], [1.627, 7.989, 17.215], [8.304, 6.722, 20.628], [4.932, 5.78, 16.83], [6.667, 5.024, 18.798], [8.04, 10.037, 14.708], [1.06, 5.073, 16.653], [6.594, 0.192, 18.86], [9.681, 1.437, 16.968], [6.554, 0.357, 20.919], [9.812, 0.973, 14.828], [4.356, 5.508, 12.793], [10.054, 9.486, 22.385], [1.305, 8.193, 22.016], [4.804, 9.444, 20.435], [1.306, 1.474, 20.629], [8.089, 9.338, 18.372], [1.102, 9.564, 18.297], [4.805, 4.196, 20.434], [6.555, 1.793, 22.445], [6.555, 9.484, 22.391], [4.805, 8.19, 22.018], [2.74, 4.664, 14.806], [8.304, 1.474, 20.628], [3.054, 0.357, 20.92], [1.551, 4.033, 18.303], [1.304, 6.723, 20.627], [5.687, 7.375, 16.084], [10.053, 5.608, 20.92], [4.805, 2.942, 22.018], [1.66, 9.822, 14.293], [10.324, 2.94, 18.121], [7.598, 1.721, 11.774], [5.059, 6.766, 13.445], [3.446, 5.681, 11.451], [6.508, 8.272, 17.833], [5.394, 0.083, 15.249], [9.781, 8.904, 14.854], [10.193, 1.423, 13.371], [1.636, 5.485, 15.268], [9.838, 2.739, 12.844], [0.299, 10.16, 15.11], [4.874, 3.272, 14.176], [5.495, 3.107, 16.898], [10.253, 7.524, 14.158], [4.318, 2.103, 17.041]]}, "run_times": ["melt and quench of 2 cells with the learned potential PET-MAD, 64 runs (160 atoms): 2,552 to 5,423 s each on 4 vCPUs (AMD EPYC, Intel Xeon).", "r²SCAN relaxation, 127 runs (160 atoms): 100 to 763 s each on 16 vCPUs (AMD EPYC, Intel Xeon).", "HSE06 single point, 4 runs (160 atoms): 381 to 795 s each on 16 vCPUs (AMD EPYC, Intel Xeon)."]}